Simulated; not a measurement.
{"formula": "TiSe2", "space_group": "R-3m", "property": "Bader charges", "method": {"name": "r²SCAN+rVV10, with Bader's analysis of the density", "program": "our DFT code", "known_error": "In our tests on over 100 crystals, our DFT code's and VASP's mean charges of an element differed by 0.01 e in the median, and by about 0.3 e at most, in perchlorates, where our DFT code's match a calculation with all the electrons."}, "notes": ["A Bader charge is not an oxidation state: in a salt it's usually smaller, and in an alloy it also counts how the atoms share the space.", "Our own script averages the atoms' charges, and gives any maximum of the density on a bond between two like atoms of a non-metal or metalloid to those atoms.", "Electrons between the atoms, as in an electride, count as an atom's unless the density has a maximum there."], "caution": "The crystal's structure or ground state is in some doubt; see the notes after the results.", "structure": {"cell": {"a": 3.541, "c": 18.834}, "sites": [["Ti", "3a", 0, 0, 0], ["Se", "6c", 0, 0, 0.2524]], "relaxed_in": "r²SCAN+rVV10", "starting_structure": "a calculated one from the Alexandria database"}, "values": {"mean_charges_e": {"Ti": 1.71, "Se": -0.86}, "mean_basin_volumes_Å3": {"Ti": 9.5, "Se": 29.3}}, "ground_state": {"method": "r²SCAN+rVV10", "program": "our DFT code", "energy_above_hull_meV_per_atom": 11, "magnetic_order": "none"}, "notes_on_the_results": {"notes": ["The remaining notes are on the crystal's structure and ground state.", "The crystal's relaxation began in space group C2/m with 3 atoms in the primitive cell, and ended within 0.03 Å of the higher symmetry of space group R-3m.", "The crystal lies 11 meV per atom above another structure of this formula, in space group P-3m1."]}, "run_times": {"this_property": ["Our DFT code, r²SCAN+rVV10 single point with Bader charges (3 atoms, 3,249 k-points): 10 s on 16 vCPUs (AMD EPYC)."]}}